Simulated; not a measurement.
{"formula": "ZnAl10O16", "space_group": "R3m", "property": "self-trapping of a carrier as a small polaron", "of": {"carrier": "electron"}, "method": {"name": "r²SCAN supercell at one k-point, searched from several distortions in PBEsol, with the carrier's self-interaction avoided by taking its energy from an orbital of the distorted, neutral cell and its forces from a run with a twentieth of it, and corrected for the cell's size", "program": "VASP 6.6.1, with our DFT code for the permittivities, and pydefect 0.10.1 for the correction", "known_error": "In 34 cases in oxides and halides, of which only three were free holes, it agreed with measurement on whether a carrier traps itself."}, "notes": ["But for a few atoms, the crystal's cell is nearly 2 copies of a smaller one. The smaller cell's bands and phonon branches are folded into this one's zone, so a gap may be direct, or a state or mode lie at Γ, only by that folding.", "Only a few of the crystal's bonds and sites were distorted, so a trap elsewhere isn't ruled out.", "The remaining notes are on the crystal's structure and ground state.", "The gap in r²SCAN is typically 20 to 30% too narrow, by our tests."], "structure": {"cell": {"a": 5.656, "c": 27.116}, "sites": [["Zn", "3a", 0, 0, 0.0002], ["Al", "3a", 0, 0, 0.1185], ["Al", "3a", 0, 0, 0.3118], ["Al", "3a", 0, 0, 0.5001], ["Al", "3a", 0, 0, 0.6213], ["Al", "9b", 0.1615, 0.8385, 0.8895], ["Al", "9b", 0.1686, 0.8314, 0.3968], ["O", "3a", 0, 0, 0.1874], ["O", "3a", 0, 0, 0.4344], ["O", "3a", 0, 0, 0.6878], ["O", "3a", 0, 0, 0.9273], ["O", "9b", 0.1542, 0.8458, 0.2676], ["O", "9b", 0.165, 0.835, 0.7629], ["O", "9b", 0.166, 0.834, 0.5237], ["O", "9b", 0.1875, 0.8125, 0.0217]], "relaxed_in": "r²SCAN", "starting_structure": "a calculated one from the Materials Project"}, "values": {"trapping_energy_eV": 0.0}, "ground_state": {"method": "r²SCAN", "program": "our DFT code", "energy_above_hull_meV_per_atom": 29, "magnetic_order": "none"}, "notes_on_the_results": {"notes": ["The supercell has 81 atoms, and its images lie 9.6 Å apart. In that cell, at one mean-value k-point, away from Γ, VASP relaxed four starting distortions with PBEsol, and then with r²SCAN the lowest that stayed localised and the likeliest that didn't. In r²SCAN, at that k-point, the undistorted cell's lowest empty orbital is 60% on O, 26% on Al and 14% on Zn, counting only what lies within spheres about the atoms, which would miss much of it if it is s-like.", "No self-trapped electron was found. Held on a single Al (one with 4 O neighbours), it costs 0.40 eV more than a free electron at the conduction-band bottom, and is on the verge of spreading out. So the trapping energy is given as 0. A large polaron, wider than the cell, isn't ruled out.", "A starting distortion around a single atom was calculated for Al, and for no other element. A lower state may have been missed, since the starting structures covered three of the six sites of Al."]}, "run_times": {"this_property": ["Our DFT code, r²SCAN single point (27 atoms, 32 k-points): 10 s on 4 vCPUs (Intel Xeon Platinum 8488C).", "Our DFT code, r²SCAN DFPT Γ-point phonons, permittivity and Born charges with their ground state (27 atoms, 32 k-points, further k-points of its own for the field's response): 43 s on 16 vCPUs (AMD EPYC).", "pydefect, finite-size charge corrections, 4 runs: 3 to 4 s each on 4 vCPUs (AMD EPYC), summing to 13 s."]}}